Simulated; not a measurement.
{"material": "Pnma ZrPtGe(001) on Pnma NiGe(101)", "family": "joints between two conductors", "design": {"substrate": "NiGe", "film": "ZrPtGe", "fit": 1}, "method": "One abrupt interface between two stoichiometric slabs in vacuum, at 0 K, with the film strained to the substrate. Indices are on the axes of each space group's standard setting. Each crystal was relaxed beforehand in r²SCAN+rVV10 in VASP. The learned potential PET-MAD ranked its faces and endings, and with D3 chose the arrangement, and but for magnetic metals and some other magnets set the film's thinning and inner displacements and each slab's far face, which DFT holds as they are. r²SCAN+rVV10 in our DFT code (PAW, 480 eV, dipole correction) relaxed up to 6 Å on each side of the interface, and the same atoms of each slab alone, for up to three pairs of endings. The values are those of the pair with the highest work of separation less the cost of its two cuts, which is the potential's less what the bare slabs gain in DFT.", "check_against_measurements": {"summary": "The works were compared with published values for 30 pairs. The 6 pairs of solid elements, whose values rest on estimated surface energies, were 0.27 J/m² off (root mean square), but the 24 of a metal on a carbide, nitride or boride, mostly measured as liquid drops and then raised by 28% (the median by which the solid metals' calculated surface energies exceed their liquids' measured surface tensions), were 1.3 J/m² too high on average, and their differences hardly beat predicting none (1.15 against 1.26 J/m²). The work functions of 41 faces, nearly all of elements, were 0.31 eV off, and 0.11 eV too low on average. Works between other compounds, and the distance, are unchecked. About a fifth of the library was added after this comparison: most of its magnets, ordered alloys and semimetals, every crystal of over 24 atoms, and those with Pr, Nd or a noble gas.", "properties": {"work of separation": {"bar": "missed, with an error in a change of 1.18 J/m², against a bar of 0.45 and 1.44 for predicting no change", "least_change_taken_as_resolved": "1.45 J/m²"}, "contact potential": {"bar": "missed, with an error in a change of 0.41 eV, against a bar of 0.30 and 0.82 for predicting no change", "least_change_taken_as_resolved": "0.45 eV"}}}, "warnings": ["Nothing tests how far the two crystals would react in time, or whether this interface could be grown. Other faces, endings or oxygen contents can give very different values."], "substrate": {"formula": "NiGe", "space_group": "Pnma", "lattice_lengths_A": [5.315, 3.426, 5.777], "face": "(101)", "cells_in_the_ending": 1, "outer_planes_before_relaxing": "Ni₂Ge, Ge at 0.8 Å, Ge at 1.6 Å, Ni₂Ge at 2.4 Å", "on_the_relaxed_bare_face": "each element's outermost atom lies at a depth of 0.0 Å for Ge and 0.2 Å for Ni", "bare_work_function_eV": 4.74}, "film": {"formula": "ZrPtGe", "space_group": "Pnma", "lattice_lengths_A": [6.677, 3.977, 7.685], "face": "(001)", "cells_in_the_ending": 1, "outer_planes_before_relaxing": "Pt, Ge at 0.4 Å, Zr at 0.9 Å, Zr at 1.9 Å", "on_the_relaxed_bare_face": "each element's outermost atom lies at a depth of 0.0 Å for Pt, 0.0 Å for Ge and 0.6 Å for Zr", "note": "The lattice lengths are the unstrained crystal's, and the bare levels the strained film's.", "bare_work_function_eV": 4.48}, "fit": "2 cells of ZrPtGe(001) on 2 of NiGe(101), with [100] along [010], in 53.8 Å² and 84 atoms; the film is strained by +2.6% and −1.3% in the plane and −0.2% along its normal", "values": {"work_of_separation_J_per_m2": 3.02, "shortest_distance_across_A": 2.48, "contact_potential_eV": -0.26}, "standard_errors": {"work_of_separation_J_per_m2": 0.07, "contact_potential_eV": 0.12, "shortest_distance_across_A": 0.04}, "definitions": {"work_of_separation_J_per_m2": "The energy to part the interface into two relaxed slabs, with the film still strained.", "shortest_distance_across_A": "The shortest distance between an atom of the substrate and one of the film.", "contact_potential_eV": "The film's work function less the substrate's, on the bare faces that join.", "standard_errors": "Rough allowances for tied endings, a field in a slab, charge in r²SCAN's bands or a semimetal's gap on the k-mesh. They aren't statistical, and leave out the method's own error."}, "search": ["the learned potential PET-MAD, with D3's dispersion, relaxed 96 placings of 6 pairs of endings, and has a work of separation of 3.15 J/m² for this one", "NiGe ends, before relaxing and in one cell of its face, in Ni₂Ge, Ge at 0.8 Å, Ge at 1.6 Å, Ni₂Ge at 2.4 Å", "ZrPtGe ends, before relaxing and in one cell of its face, in Pt, Ge at 0.4 Å, Zr at 0.9 Å, Zr at 1.9 Å"], "other_endings": ["in the same DFT with NiGe ending in Ge, Ni₂Ge at 0.8 Å, Ni₂Ge at 2.3 Å, which ranks 0.02 J/m² behind: contact potential −0.36 eV and work of separation 2.88 J/m², with a bare work function of 4.83 eV for NiGe and Ge–Ni nearest across (its joined cell's furthest atom, of Ni, moved 1.48 Å; less sure, for a rearranged joined cell and a rearranged bare slab)", "in the same DFT with ZrPtGe ending in Pt, Pt at 1.0 Å, Ge at 1.4 Å, Zr at 1.9 Å, which ranks 0.10 J/m² behind: contact potential −0.03 eV and work of separation 2.92 J/m², with a bare work function of 4.71 eV for ZrPtGe and Pt–Ni nearest across (its joined cell's furthest atom, of Zr, moved 0.60 Å)", "another pair of endings ties with the first, in this ranking or in the potential's alone, so its values could have come first"], "bonding": "shortest distance across 2.48 Å (Pt–Ge, the film's atom first); contacts within 1.17 times their covalent radii and 0.7 Å of both atoms' shortest: Pt–Ge 7.4 per nm² at 2.48–2.72 Å, Zr–Ni 7.4 per nm² at 2.55–3.14 Å, Ge–Ge 3.7 per nm² at 2.55–2.73 Å, Ge–Ni 7.4 per nm² at 2.61–2.77 Å, Pt–Ni 11.2 per nm² at 2.66–2.91 Å, Zr–Ge 3.7 per nm² at 2.88–3.05 Å", "structure": {"cell_A": [[6.851, 0.0, 0.0], [0.0, 7.85, 0.0], [0.0, 0.0, 35.84]], "symbols": "Ni Ni Ge Ge Ge Ge Ni Ni Ni Ni Ge Ge Ge Ge Ni Ni Ni Ni Ge Ge Ge Ge Ni Ni Ni Ni Ge Ge Ge Ge Ni Ni Ni Ni Ge Ge Ge Ge Ni Ni Ni Ni Ge Ge Ge Ge Ni Ni Pt Ge Zr Zr Ge Pt Pt Ge Zr Zr Ge Pt Pt Ge Zr Zr Ge Pt Pt Ge Zr Zr Ge Pt Pt Ge Zr Zr Ge Pt Pt Ge Zr Zr Ge Pt", "substrate_atoms": 48, "positions_from_the_learned_potential_A": [[2.57, 3.75, 7.14], [0.85, 7.66, 7.19], [2.57, 1.44, 7.0], [2.57, 6.05, 7.63], [0.86, 3.99, 8.63], [0.86, 0.8, 9.27], [2.57, 2.42, 9.42], [0.85, 6.31, 9.44], [2.57, 0.19, 10.89], [0.86, 4.07, 10.95], [2.57, 5.72, 11.0], [2.57, 2.52, 11.71], [0.87, 0.42, 12.49], [0.89, 5.06, 13.25], [2.55, 6.75, 13.37], [0.86, 2.76, 13.32], [2.65, 4.55, 14.92], [0.93, 0.51, 14.78], [2.57, 2.24, 14.95], [2.61, 6.86, 15.78], [0.72, 4.75, 16.44], [0.69, 1.57, 16.81], [2.36, 3.18, 17.31], [0.85, 7.07, 17.37], [6.0, 3.75, 7.14], [4.28, 7.66, 7.19], [5.99, 1.44, 7.0], [5.99, 6.05, 7.63], [4.28, 3.99, 8.63], [4.28, 0.8, 9.27], [6.0, 2.42, 9.42], [4.28, 6.31, 9.44], [5.99, 0.19, 10.89], [4.28, 4.07, 10.95], [5.99, 5.72, 11.0], [5.99, 2.52, 11.71], [4.27, 0.4, 12.55], [4.25, 5.13, 13.19], [6.05, 6.73, 13.22], [4.26, 2.79, 13.33], [5.9, 4.51, 14.77], [4.24, 0.56, 14.86], [5.95, 2.2, 14.86], [6.1, 6.85, 15.5], [4.22, 4.79, 16.77], [4.16, 1.51, 17.12], [5.9, 3.2, 17.1], [4.57, 7.1, 17.14], [2.76, 1.25, 28.83], [5.38, 1.24, 28.84], [0.39, 7.13, 28.19], [3.95, 7.13, 27.28], [1.85, 1.25, 26.6], [6.08, 1.24, 26.26], [1.17, 7.13, 25.27], [5.39, 7.13, 24.83], [3.46, 1.24, 24.37], [0.04, 1.24, 23.32], [1.98, 7.12, 22.86], [4.6, 7.13, 22.46], [2.68, 1.25, 21.45], [5.25, 1.25, 21.09], [0.38, 7.12, 20.55], [3.71, 7.1, 19.49], [1.86, 1.27, 19.05], [6.06, 1.08, 18.75], [2.76, 5.17, 28.83], [5.38, 5.17, 28.84], [0.39, 3.2, 28.19], [3.95, 3.2, 27.28], [1.85, 5.17, 26.6], [6.08, 5.17, 26.26], [1.17, 3.21, 25.27], [5.39, 3.21, 24.83], [3.46, 5.17, 24.37], [0.03, 5.17, 23.3], [1.96, 3.21, 22.86], [4.61, 3.22, 22.44], [2.63, 5.14, 21.38], [5.27, 5.19, 21.03], [0.41, 3.23, 20.48], [3.96, 3.27, 19.44], [1.79, 5.16, 18.91], [6.01, 5.35, 18.68]], "relaxed_positions_A": [[2.57, 3.75, 7.14], [0.85, 7.66, 7.19], [2.57, 1.44, 7.0], [2.57, 6.05, 7.63], [0.86, 3.99, 8.63], [0.86, 0.8, 9.27], [2.57, 2.42, 9.42], [0.85, 6.31, 9.44], [2.57, 0.19, 10.89], [0.86, 4.07, 10.95], [2.57, 5.72, 11.0], [2.57, 2.52, 11.71], [0.86, 0.44, 12.48], [0.87, 5.08, 13.25], [2.55, 6.76, 13.37], [0.85, 2.77, 13.33], [2.6, 4.52, 14.89], [0.92, 0.48, 14.79], [2.57, 2.22, 14.93], [2.59, 6.81, 15.77], [0.71, 4.69, 16.47], [0.68, 1.59, 16.82], [2.41, 3.17, 17.29], [0.85, 7.08, 17.41], [6.0, 3.75, 7.14], [4.28, 7.66, 7.19], [5.99, 1.44, 7.0], [5.99, 6.05, 7.63], [4.28, 3.99, 8.63], [4.28, 0.8, 9.27], [6.0, 2.42, 9.42], [4.28, 6.31, 9.44], [5.99, 0.19, 10.89], [4.28, 4.07, 10.95], [5.99, 5.72, 11.0], [5.99, 2.52, 11.71], [4.27, 0.43, 12.52], [4.25, 5.13, 13.19], [6.02, 6.74, 13.26], [4.27, 2.81, 13.34], [5.89, 4.48, 14.78], [4.23, 0.53, 14.85], [5.94, 2.16, 14.86], [6.12, 6.82, 15.56], [4.2, 4.78, 16.78], [4.15, 1.47, 17.14], [5.85, 3.17, 17.07], [4.5, 7.07, 17.1], [2.79, 1.23, 28.83], [5.41, 1.22, 28.83], [0.42, 7.11, 28.18], [3.98, 7.11, 27.28], [1.88, 1.23, 26.6], [6.11, 1.22, 26.25], [1.19, 7.11, 25.26], [5.42, 7.11, 24.83], [3.49, 1.22, 24.37], [0.06, 1.23, 23.31], [1.99, 7.11, 22.84], [4.63, 7.11, 22.43], [2.69, 1.24, 21.45], [5.32, 1.22, 21.07], [0.41, 7.09, 20.52], [3.77, 7.07, 19.55], [1.88, 1.22, 19.04], [6.05, 1.06, 18.74], [2.79, 5.15, 28.83], [5.41, 5.15, 28.83], [0.42, 3.19, 28.18], [3.98, 3.19, 27.28], [1.88, 5.15, 26.6], [6.11, 5.15, 26.25], [1.19, 3.19, 25.26], [5.42, 3.19, 24.83], [3.49, 5.15, 24.37], [0.05, 5.15, 23.3], [1.97, 3.19, 22.85], [4.64, 3.2, 22.4], [2.66, 5.13, 21.4], [5.33, 5.17, 21.03], [0.45, 3.2, 20.48], [3.99, 3.25, 19.41], [1.83, 5.13, 18.92], [6.04, 5.3, 18.64]], "largest_force_eV_per_A": 0.023}, "run_times": ["structure search with the learned potential PET-MAD and D3 (84 atoms): 261 s on 16 vCPUs (AMD EPYC).", "r²SCAN+rVV10 relaxation of a slab in our DFT code, 7 runs (36 to 84 atoms): 42 to 223 s each on 16 vCPUs (Intel Xeon).", "r²SCAN+rVV10 single point of a slab in our DFT code, 7 runs (36 to 84 atoms): 60 to 323 s each on 16 vCPUs (Intel Xeon)."]}